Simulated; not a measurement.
{"title": "Diffusion of Y through V₂N, by V vacancies", "series": ["Guests in V₂N, on the V site", "Y in conducting nitrides, on a metal's site"], "method": "Plane-wave PAW DFT in our DFT code, in a neutral periodic cell of the ideal crystal, of fixed size, at 0 K, with no zero-point energy or spin–orbit coupling. The learned potential PET-MAD-S 1.6 proposed starting structures, and gives none of the values. r²SCAN relaxed them with quicker settings: a 2×2×2 k-mesh, a smearing of 0.2 eV, coarser grids, larger cores for a host's late metals, and plane waves that fade out around 390 eV. r²SCAN's energies are single points at those structures, on a 6×6×6 mesh (interpolated from a coarser one) with that cutoff at 510 eV and a search for lower electronic and magnetic states, and are extrapolated from a smearing of 0.1 eV to none. PBEsol, RPBE and optB86b-vdW gave single points on the coarse mesh, with spin only where r²SCAN has moments and with those structures stretched to each one's own lattice, and take r²SCAN's correction for the mesh.", "search": "The potential found 24 forms and tried 83 paths between them. r²SCAN then made 18 relaxations, screened the saddles that could matter by single points, and made 13 climbing-image elastic bands, from bent starts. No saddle's vibrations were calculated. The search allows one vacancy, within 5.0 Å of the guest, and at most one host atom on a wrong site, so it leaves out clusters of vacancies. This is diffusion through the perfect lattice, while in a real film grain boundaries are often much faster.", "definitions": "The migration barrier is the highest saddle of the lowest path found on which the guest can travel without end, over the defect's lowest form. The pair has to travel as a whole, so the vacancy must also get round the guest, or leave it and come back. A binding energy is positive where the two attract. The activation energies are the highest saddle over the lone guest on its site, with and without the cost of making the vacancy, and hold at low temperature while few guests are paired. But where a vacancy costs less than the binding energy, most guests on these sites are paired in equilibrium, so the one with equilibrium vacancies counts from the pair, and equals the migration barrier. Clusters aren't allowed for. A guest that prefers another sort of site has to pay that difference too. A removed host atom goes to a reservoir at either of two limits. Each is where the host meets that pure element (body-centred cubic V; N₂ gas) or, if that comes first, where the other element's vacancies cost nothing. Each method has its own limits, which are named as in r²SCAN. These are outer bounds, which ignore antisites, the host's other compounds and any that the guest would form. A relaxation volume is by how much the defect would swell the crystal at a fixed shape (which the bulk modulus also assumes), and directions are on the conventional cell's three axes.", "known_errors": "Against measurements, the main method's activation energies with equilibrium vacancies, taken at a pure element's chemical potential or midway between the two and not at these records' narrower limits, were 51% off on average (2.25 eV, and at worst 101% too high, for Mo in MoSi₂) for 10 cases in TiC, ZrC, NbC, NiAl, MoSi₂, TiSi₂, CoSi₂ and TiN, and 9 were too high. That misses our mark for the values. The other functionals erred alike. The cell's size and the search's limits explain a part. The rest, which wasn't tested, is probably that real samples are off stoichiometry, and diffuse by clusters of defects or along boundaries. So diffusion in a real film may be many decades faster. The barrier wasn't checked apart from the other terms. In tests, a final mesh 1.6 times as dense moved 9 barriers by 0.01 eV on average (0.4% of their size, and 0.03 eV at most), and 21 vacancies' formation energies by 0.03 eV on average (1.4% of their size, and 0.13 eV at most). Cells of twice the size moved 14 barriers by 0.09 eV on average (3.0% of their size, and 0.39 eV at most), and 12 vacancies' formation energies by 0.07 eV on average (2.3% of their size, and 0.29 eV at most). VASP in our DFT code's place moved 7 barriers by 0.01 eV on average (0.3% of their size, and 0.02 eV at most), and 4 vacancies' formation energies by 0.01 eV on average (0.3% of their size, and 0.02 eV at most). The search can miss a lower path or form. Of 53 routes that a test searched again, twice as hard and with other potentials, 4 ended with a saddle or a resting form over 0.1 eV lower, and 2 with one that much higher, by up to 23% of the barrier. Binding energies are less sure in proportion. The denser mesh moved 7 of them by 0.03 eV on average (9% of their size, and 0.06 eV at most), and the larger cells moved 10 by 0.04 eV (10%, and 0.14 eV at most).", "host": {"name": "V₂N", "structure": "ε-Fe₂N type, a hexagonal metal with half its octahedral holes filled", "space_group": "P-31m (162)", "r²SCAN lattice constants, Å": [4.876, 4.876, 4.515], "r²SCAN bulk modulus, GPa": 287, "supercell": "108 sites, at least 10.75 Å from their images", "formation energy, eV per atom": {"r²SCAN": -1.1, "PBEsol": -1.12, "RPBE": -0.85, "optB86b-vdW": -1.1}, "r²SCAN mean Bader charges, e": {"V": 0.89, "N": -1.79}, "r²SCAN chemical potentials, in eV from the pure elements'": {"V-rich": {"V": 0.0, "N": -3.29}, "N-rich": {"V": -1.64, "N": 0.0}}}, "values": {"migration barrier, eV": {"r²SCAN": 3.26, "PBEsol": 3.46, "RPBE": 3.03, "optB86b-vdW": 3.31}, "vacancy's formation energy, eV": {"against pure V": {"r²SCAN": 2.77, "PBEsol": 3.0, "RPBE": 2.48, "optB86b-vdW": 2.88}, "V-rich": {"r²SCAN": 2.77, "PBEsol": 3.0, "RPBE": 2.48, "optB86b-vdW": 2.88}, "N-rich": {"r²SCAN": 1.13, "PBEsol": 1.31, "RPBE": 1.21, "optB86b-vdW": 1.23}}, "activation energy with equilibrium vacancies, eV": {"V-rich": {"r²SCAN": 4.84, "PBEsol": 5.22, "RPBE": 4.54, "optB86b-vdW": 4.98}, "N-rich": {"r²SCAN": 3.26, "PBEsol": 3.54, "RPBE": 3.26, "optB86b-vdW": 3.34}}, "binding energy of the lowest pair, eV": {"r²SCAN": 1.2, "PBEsol": 1.23, "RPBE": 0.98, "optB86b-vdW": 1.21}, "activation energy at a fixed concentration of vacancies, eV": {"r²SCAN": 2.07, "PBEsol": 2.22, "RPBE": 2.05, "optB86b-vdW": 2.1}, "r²SCAN binding energy of a pair 4.84 Å apart, partly with the quicker settings, eV": 0.01, "the path's highest hop that moves the guest": {"in which": "the guest moves 2.28 Å", "its top over the lowest pair, eV": {"r²SCAN": 1.7, "PBEsol": 1.71, "RPBE": 1.52, "optB86b-vdW": 1.67}}, "directions": "That barrier is for travel along [0 0 1] or any equivalent. A vacancy that goes further than 5.0 Å from the guest wasn't tried, and might open more directions at that barrier.", "migration barrier in all three dimensions (an upper bound), eV": {"r²SCAN": 3.38, "PBEsol": 3.51, "RPBE": 3.17, "optB86b-vdW": 3.4}, "agreement": "r²SCAN, PBEsol, RPBE and optB86b-vdW put the migration barrier from 3.03 to 3.46 eV, a spread of 13% of r²SCAN's value."}, "rates": {"about": "Each is log₁₀ of a rate in s⁻¹, as ν exp(−E/kT) with that functional's energy. ν is 5.8 THz, the frequency in a sine-shaped well of the limiting hop's r²SCAN height, length and mass. That leaves out the entropy and the number of equivalent hops, which can add two or more decades, and an error of 0.1 eV is 0.75 decades at 400 °C.", "one pair's passages over the highest saddle": {"100 °C": {"r²SCAN": -31.3, "PBEsol": -33.9, "RPBE": -28.1, "optB86b-vdW": -32.0}, "400 °C": {"r²SCAN": -11.7, "PBEsol": -13.1, "RPBE": -9.9, "optB86b-vdW": -12.1}, "800 °C": {"r²SCAN": -2.6, "PBEsol": -3.5, "RPBE": -1.5, "optB86b-vdW": -2.8}}}, "the lowest form, in r²SCAN": {"form": "The guest lies off the sites, 1.36 Å from the nearest. Empty sites: V (1.4 Å from the guest), V (1.4 Å from the guest).", "guest's nearest atoms' distances, Å": {"N": [2.43, 2.43, 2.58, 2.58, 2.58, 2.58], "V": [2.62, 2.62, 2.62, 2.62, 3.15, 3.15, 3.15, 3.15]}, "guest's Bader charge, e": 1.53, "guest's Bader volume, Å³": 13.0, "guest's moment, μB": 0.0, "relaxation volume, Å³": 3.0, "atoms around the guest (x y z from it, Å)": "N -1.21 2.10 0.08; N 1.21 -2.10 -0.07; N 1.23 0.66 -2.17; N -1.19 -0.74 -2.17; N 1.19 0.74 2.17; N -1.23 -0.66 2.17; V -0.43 -2.30 -1.18; V 2.21 -0.78 -1.18; V 0.43 2.30 1.18; V -2.21 0.78 1.18; V -2.85 -0.75 -1.12; V 2.84 0.75 1.13; V -2.07 -2.09 1.12; V 2.07 2.09 -1.12; V 0.40 -0.70 -3.33; V -0.40 0.70 3.33"}, "the highest saddle, in r²SCAN": {"on a hop in which": "an atom of V moves 2.73 Å", "that atom's nearest atoms' distances, Å": {"N": [1.9, 2.19, 2.24], "V": [2.32, 2.4]}, "guest's nearest atoms' distances, Å": {"N": [2.15, 2.2, 2.23], "V": [2.78, 2.79]}, "guest's Bader charge, e": 1.43, "guest's Bader volume, Å³": 12.7, "guest's moment, μB": -0.01, "relaxation volume, Å³": 10.6, "atoms around the guest (x y z from it, Å)": "N -1.03 1.53 1.10; N 1.68 -0.06 -1.42; N -0.92 -1.52 -1.34; V 0.82 -1.47 2.22; V -1.77 0.02 2.15; V -0.04 2.85 -0.04; V 2.45 -1.48 -0.17; V -0.10 -2.90 -0.13; V 2.54 1.39 -0.38; V 0.74 -1.45 -2.45; V -2.55 -1.46 -0.18; V 0.81 1.38 -2.52; V -2.63 1.41 -0.10; V -1.73 -0.08 -2.47; V 1.88 1.82 1.80; N 1.55 -2.84 0.98; N 1.54 2.78 -1.33"}, "path": {"about": "Energies here are r²SCAN's with the quicker settings, over form A, which is the lowest with the final ones. These hops can be repeated without end, and each round advances the guest by 4.51 Å along [0 0 1] on average.", "forms": {"A": {"energy, eV": 0.0, "form": "The guest lies off the sites, 1.36 Å from the nearest. Empty sites: V (1.4 Å from the guest), V (1.4 Å from the guest)."}, "B": {"energy, eV": 0.75, "form": "The guest is on a site of V, 0.26 Å from its centre. Empty site: V (2.5 Å from the guest)."}, "C": {"energy, eV": 1.26, "form": "The guest is on a site of V, 0.06 Å from its centre. Empty site: V (4.8 Å from the guest)."}, "D": {"energy, eV": 0.87, "form": "The guest is on a site of V, 0.19 Å from its centre. Empty site: V (2.6 Å from the guest)."}, "E": {"energy, eV": 1.29, "form": "The guest is on a site of V, 0.05 Å from its centre. Empty site: V (4.9 Å from the guest)."}, "F": {"energy, eV": 0.98, "form": "The guest is on a site of V, 0.16 Å from its centre. Empty site: V (2.7 Å from the guest)."}}, "hops": [{"from": "B", "to": "C", "in which": "an atom of V moves 2.73 Å", "top, eV": 3.4}, {"from": "C", "to": "D", "in which": "an atom of V moves 2.65 Å", "top, eV": 2.93}, {"from": "D", "to": "E", "in which": "an atom of V moves 2.71 Å", "top, eV": 3.3}, {"from": "E", "to": "F", "in which": "an atom of V moves 2.68 Å", "top, eV": 3.32}, {"from": "F", "to": "F", "in which": "the guest moves 2.54 Å", "top, eV": 1.39}, {"from": "F", "to": "E", "in which": "an atom of V moves 2.68 Å", "top, eV": 3.32}, {"from": "E", "to": "D", "in which": "an atom of V moves 2.71 Å", "top, eV": 3.3}, {"from": "D", "to": "C", "in which": "an atom of V moves 2.65 Å", "top, eV": 2.93}, {"from": "C", "to": "B", "in which": "an atom of V moves 2.73 Å", "top, eV": 3.4}, {"from": "B", "to": "B", "in which": "the guest moves 2.28 Å", "top, eV": 1.74}]}, "run_times": ["r²SCAN relaxation of the perfect supercell, in our DFT code (108 atoms): 55 s on 16 vCPUs (AMD EPYC).", "r²SCAN single points at the full cutoff, on the fine mesh with a search for lower electronic states, and on the coarse mesh, in our DFT code, 2 runs (107 to 108 atoms): 657 to 684 s each on 16 vCPUs (AMD EPYC).", "single points in PBEsol, RPBE, optB86b-vdW, in our DFT code, 2 runs (107 to 108 atoms): 103 to 105 s each on 8 vCPUs (AMD EPYC).", "relaxations of a reference crystal or molecule in each functional, in our DFT code, 8 runs (1 to 9 atoms): 8 to 49 s each on 8 vCPUs (AMD EPYC).", "a search for forms and paths with the learned potential PET-MAD-S 1.6, which only proposes structures (107 atoms): 501 s on 8 vCPUs (Intel Xeon).", "a stretch of the search for the lowest path, which is many r²SCAN relaxations and elastic bands, in our DFT code (107 atoms): 241 s on one H100.", "r²SCAN single points at the full cutoff, on the fine mesh with a search for lower electronic states, and on the coarse mesh, in our DFT code, 7 runs (107 to 108 atoms): 37 to 61 s each on one H100.", "single points in PBEsol, RPBE, optB86b-vdW, in our DFT code, 2 runs (107 to 108 atoms): 18 to 104 s each on one H100.", "a search for single sites' forms with the learned potential PET-MAD-S 1.6, which only proposes structures, 2 runs (107 to 108 atoms): 58 to 533 s each on 4 vCPUs (AMD EPYC, Intel Xeon).", "r²SCAN relaxations of one site, in our DFT code, 2 runs (107 to 108 atoms): 80 to 436 s each on 8 vCPUs (AMD EPYC, AMD EPYC 9755)."]}